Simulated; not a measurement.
{"formula": "Sn3AsTe2", "space_group": "I4/mmm", "property": "plasma frequency and Fermi velocity", "method": {"name": "r²SCAN+rVV10", "program": "The DFT code and BoltzTraP2 26.3.1", "known_error": "In our tests on 28 metals, its plasma frequencies missed the measured ones by 13% in the median and were mostly too high, most of all in the magnets Fe and FeSn, at 1.7 and 2.6 times the measured."}, "notes": ["BoltzTraP2 interpolated the bands from 5061 irreducible k-points. The sums over the Fermi surface are at 300 K, without spin–orbit coupling. The plasma frequency is Drude's, unscreened. All electrons are taken to have one mean free path λ, which isn't calculated. Correlations that make electrons heavier are left out."], "structure": {"cell": {"a": 4.304, "c": 18.667}, "sites": [["Sn", "2a", 0, 0, 0], ["Sn", "4e", 0, 0, 0.3496], ["As", "2b", 0, 0, 0.5], ["Te", "4e", 0, 0, 0.1691]], "relaxed_in": "r²SCAN+rVV10", "starting_structure": "a calculated one from the Alexandria database"}, "values": {"plasma_frequency_eV": 4.39, "rms_fermi_velocity_1e5_m_per_s": 6.29, "resistivity_times_mean_free_path_1e-16_ohm_m2": 18.4, "lowest_plasma_frequency_eV": 2.93, "highest_plasma_frequency_eV": 4.97, "resistivity_times_mean_free_path_along_best_axis_1e-16_ohm_m2": 14.5, "resistivity_times_mean_free_path_along_worst_axis_1e-16_ohm_m2": 39.6}, "ground_state": {"method": "r²SCAN+rVV10", "program": "dft", "energy_above_hull_meV_per_atom": 63, "magnetic_order": "none"}, "notes_on_the_results": {"notes": ["The plasma frequency is 4.97 eV in the ab plane and 2.93 along c, with a root mean square of 4.39. On their own k-mesh, these sums have 0.54 states per eV and atom at the Fermi level.", "The resistivity times λ is 14.5 × 10⁻¹⁶ Ω m² in the ab plane and 39.6 along c, with a harmonic mean of 18.4."]}, "run_times": {"this_property": ["r²SCAN+rVV10 single point with band energies, 2 runs (6 atoms, 243 k-points): 13 s (bands at 108 k-points) and 20 s (bands at 60 k-points) on 4 vCPUs (Intel Xeon).", "r²SCAN+rVV10 single point with band energies, 10 runs (6 atoms, 243 k-points): from 8 s (bands at 320 k-points) to 50 s (bands at 2,530 k-points) on 16 vCPUs (Intel Xeon), summing to 3.6 min.", "BoltzTraP2, band interpolation and Boltzmann transport, 5 runs (6 atoms, 3 bands): from 7 s (264 irreducible k-points) to 32 s (1,826 irreducible k-points) on 4 vCPUs, summing to 71 s.", "BoltzTraP2, band interpolation and Boltzmann transport (6 atoms, 3 bands, 5,061 irreducible k-points): 1.8 min on 32 vCPUs (AMD EPYC).", "Together these used 2.0 vCPU-hours."]}}